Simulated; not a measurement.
{"formula": "C17H15N3O3", "space_group": "Cc", "property": "spin–orbit splittings at the band edges", "method": {"name": "r²SCAN with spin–orbit coupling", "program": "dft", "known_error": "In our tests on 11 semiconductors with no atom heavier than tellurium, r²SCAN's split-off energies were typically 5% under the measured ones (in Carrier and Wei, arXiv:cond-mat/0403409), while its gaps are usually too narrow, and its spin splittings have had only one test against measurement (Sakano et al., arXiv:1205.3005)."}, "notes": ["The bands, and so the gap, were made self-consistent with spin–orbit coupling, with no atom moved.", "Coordinates of k are in the reciprocal axes of the conventional cell.", "The remaining notes are on the crystal's structure and ground state.", "In a crystal of molecules, the gap in r²SCAN+rVV10 was typically 35 to 45% narrower than by G₀W₀ in our tests."], "structure": {"cell": {"a": 6.46, "b": 11.925, "c": 18.202, "beta": 97.06}, "sites": [["C", "4a", 0, 0.0267, 0], ["C", "4a", 0.0232, 0.0702, 0.4593], ["C", "4a", 0.0375, 0.0928, 0.1891], ["C", "4a", 0.0567, 0.1221, 0.2696], ["C", "4a", 0.0565, 0.4296, 0.1694], ["C", "4a", 0.1134, 0.2204, 0.7775], ["C", "4a", 0.1087, 0.4389, 0.2455], ["C", "4a", 0.1307, 0.4763, 0.4607], ["C", "4a", 0.1537, 0.427, 0.9197], ["C", "4a", 0.1846, 0.3695, 0.1277], ["C", "4a", 0.2009, 0.1968, 0.8566], ["C", "4a", 0.2898, 0.3892, 0.2797], ["C", "4a", 0.3037, 0.4255, 0.5004], ["C", "4a", 0.3511, 0.3796, 0.9184], ["C", "4a", 0.3664, 0.3227, 0.1626], ["C", "4a", 0.3836, 0.2802, 0.8695], ["C", "4a", 0.4257, 0.33, 0.2393], ["H", "4a", 0.0313, 0.2606, 0.3891], ["H", "4a", -0.023, 0.4408, 0.4627], ["H", "4a", 0.0682, 0.1672, 0.1572], ["H", "4a", 0.0086, 0.4862, 0.2779], ["H", "4a", 0.0169, 0.3903, 0.8881], ["H", "4a", 0.0874, 0.2094, 0.8955], ["H", "4a", 0.135, 0.0649, 0.0316], ["H", "4a", 0.1762, 0.1071, 0.4584], ["H", "4a", 0.1477, 0.3612, 0.0683], ["H", "4a", 0.1521, 0.0287, 0.1812], ["H", "4a", 0.2512, 0.1092, 0.8617], ["H", "4a", 0.2839, 0.3505, 0.5324], ["H", "4a", 0.3286, 0.3968, 0.3392], ["H", "4a", 0.3813, 0.4356, 0.6685], ["H", "4a", 0.4179, 0.0308, 0.6417], ["O", "4a", 0.1632, 0.1869, 0.604], ["O", "4a", 0.2094, 0.0987, 0.3142], ["O", "4a", 0.4247, 0.1867, 0.0779], ["N", "4a", 0.2264, 0.2884, 0.7443], ["N", "4a", 0.3941, 0.3199, 0.7924], ["N", "4a", 0.4976, 0.269, 0.1123]], "relaxed_in": "r²SCAN+rVV10", "starting_structure": "a measured one from the Crystallography Open Database"}, "values": {"r²SCAN_gap_without_the_coupling_eV": 2.15, "r²SCAN_gap_with_the_coupling_eV": 2.15, "valence_top_at": "near k = (0, 0.5, 0)", "conduction_bottom_at": "zone-boundary point k = (0, 1, 0)", "valence_spin_splitting_meV": 0, "conduction_spin_splitting_meV": 0, "conduction_spin_splitting_coefficient_α_eV_Å": "under 0.05"}, "ground_state": {"method": "r²SCAN+rVV10", "program": "dft", "energy_above_hull_meV_per_atom": 305, "magnetic_order": "none"}, "notes_on_the_results": {"notes": ["Without the coupling, neither edge is a threefold level that lies clear of the other bands, so no split-off energy is given.", "Spins at the valence edge: the band's two branches lie within 1 meV of each other. The edge is a valley away from the k-points at which time reversal makes them meet, so it has no linear coefficient.", "Spins at the conduction edge: the band's two branches lie within 1 meV of each other. Near the zone-boundary point k = (0, 1, 0) they have no splitting that is linear in k, or one with a coefficient under 0.05 eV Å.", "The remaining notes are on the crystal's structure and ground state.", "Its volume ends 7% smaller than in the measured structure from which it began. The calculation leaves out thermal and zero-point expansion."]}, "run_times": {"this_property": ["r²SCAN single point, 2 runs (76 atoms): 13 s (12 k-points) and 52 s (75 k-points) on 16 vCPUs (Intel Xeon).", "r²SCAN single point with band energies, 2 runs (76 atoms, 12 k-points): 23 s (bands at 20 k-points) and 44 s (bands at 38 k-points) on 16 vCPUs (Intel Xeon).", "r²SCAN+SOC single point with band energies (76 atoms, 12 k-points, with a search for the band edges over many further k-points): 4.4 min on 16 vCPUs (Intel Xeon).", "Together these used 1.8 vCPU-hours."]}}